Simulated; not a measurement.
{"formula": "Hf2Zr3TaN6", "space_group": "C2/m", "property": "optical response and colour of a metal", "method": {"name": "r²SCAN", "program": "dft", "known_error": "In our tests on 21 metals, its reflectance near 633 nm missed the measured one by 4 percentage points in the median, but by 19 to 28 in copper, TiN and AuAl₂, and in an earlier test by 38 in VN."}, "notes": ["The spectrum is that of independent particles, without local fields or spin–orbit coupling. The free electrons' damping isn't calculated, but taken as 0.1 eV. The transitions between bands are smeared by 0.1 eV, and their lifetimes, which would smooth peaks and dips, are left out.", "A reflectance is a flat surface's at normal incidence, and the colour is that of its mirror reflection in daylight. They and ε are means over polarisations. The film is free-standing and has that mean ε, and the sunlight is AM1.5G. The sphere is far smaller than the wavelength, and a value for a range is a mean over photon energy.", "The lowest plasmon is taken as the first energy at which ε₁ rises through zero with an ε₂ under 2, or under 5 if that zero is sharp. The strongest peak of energy loss can lie far higher."], "values": {"unscreened_plasma_energy_of_free_electrons_eV": 7.66, "least_unscreened_plasma_energy_over_polarisations_eV": 7.16, "polarisation_of_plasmon_and_onset": "in the direction in which the crystal conducts best", "lowest_plasmon_eV": 3.58, "interband_onset_eV": null, "width_of_clear_window_above_plasmon_eV": 0.0, "reflectance_percent": {"450 nm": 80, "550 nm": 89, "633 nm": 92, "650 nm": 92}, "permittivity_at_633_nm": {"ε1": -18, "ε2": 3.5}, "interband_ε2": {"0.5 eV": 118, "0.75 eV": 42, "1 eV": 19, "1.25 eV": 9.9, "1.5 eV": 5.6, "2 eV": 2.6, "3 eV": 1.5, "5 eV": 3.1}, "plasmonic_quality_−ε1/ε2_at_633_nm": 5.1, "colour_CIELAB": {"L*": 96, "a*": -1, "b*": 6, "C*": 6}, "sunlight_absorbed_by_an_opaque_piece_percent": 12, "daylight_through_a_10_nm_film_percent": 52, "width_of_hyperbolic_range_eV": 0.0, "absorption_of_a_small_sphere_in_water_um2_per_um3": {"400 to 700 nm": 50, "700 to 1350 nm": 0.91}, "mean_interband_ε2_from_800_to_2500_nm": 30}, "structure": {"cell": {"a": 5.545, "b": 9.614, "c": 5.554, "beta": 109.39}, "sites": [["Hf", "4g", 0, 0.1659, 0], ["Zr", "2c", 0, 0, 0.5], ["Zr", "4h", 0, 0.3356, 0.5], ["Ta", "2b", 0, 0.5, 0], ["N", "4i", 0.2458, 0, 0.2396], ["N", "8j", 0.2464, 0.3326, 0.2391]], "relaxed_in": "r²SCAN", "starting_structure": "a calculated one from the Alexandria database"}, "ground_state": {"method": "r²SCAN", "program": "dft", "energy_above_hull_meV_per_atom": 92, "magnetic_order": "none"}, "notes_on_the_results": {"notes": ["The free electrons' plasma energy is 7.66 eV (8.2 nearly perpendicular to the ab plane, 7.6 at 6° from a and 7.2 along b). The plasmon is given for light polarised in the direction in which the crystal conducts best. With the transitions between bands, the lowest plasmon lies at 3.58 eV, where that polarisation's ε₁ rises through zero and ε₂, with the free electrons' part, is 1.4.", "For light polarised in the direction in which the crystal conducts best, the ε₂ of the transitions between bands is already over 1 at 0.3 eV, the lowest energy that is looked at, so no onset is given. It is over 1 at the plasmon, so no clear window, in which it would stay under 1, opens there.", "At 633 nm, depending on the polarisation, the reflectance runs from 91 to 94%, a contrast of 3 points.", "Between 0.5 and 5 eV, a small sphere of it in water absorbs with its most prominent peak at 3.02 eV, where its cross-section for each volume is 193 μm² per μm³ and ε is −3.2 + 1.4i for the polarisation that absorbs most. The sphere's plasmon needs ε₁ near −3.5 and a small ε₂."]}, "run_times": {"this_property": ["r²SCAN single point with independent-particle optics (12 atoms, 8×8×8 k-mesh, 144 bands, k·p interpolation between the k-points): 2.1 min on 16 vCPUs (Intel Xeon)."]}}